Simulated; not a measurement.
{"material": "amorphous As₄₅S₅₅", "family": "infrared chalcogenide glasses", "design": {"base": "As", "second": "S", "second_percent": 55, "third": null, "third_percent": 0, "fourth": null, "fourth_percent": 0}, "nominal_atomic_percent": {"As": 45.0, "S": 55.0}, "method": "One cell of this glass, which learned potentials quenched from the melt and DFT then relaxed. One cell's values scatter about the glass's. The melts were cooled under a load, which was chosen to bring six trial glasses near their measured densities. So fast a quench leaves more disorder than a real glass has, and the composition may really crystallise or unmix. VASP then calculated the cells in r²SCAN+rVV10 at one k-point, without spin. A cell counts as relaxed if no force is over 0.15 eV/Å. A learned potential proposes how the ions follow a strain or a field, and directions in which it slides are pinned. That can leave one cell's modulus a fifth too high. The moduli are Voigt's averages, an upper bound. Neighbours are counted within 0.4 Å of the sum of their covalent radii but not across four-membered rings, and their means are over the atoms. The mean bond length averages each kind of bond's median. The formation energy is from the elements' crystals and molecules, whose runs had their own cutoff and k-meshes, with no correction. The electrons' responses are plain r²SCAN's. The spectrum is of independent electrons on a finer mesh, with the empty bands raised by HSE06's shift. Tauc's line is fitted where α is 100,000 to 400,000 per cm. The index is at 1550 nm, from that spectrum alone. The index leaves out the defects' absorption, below the Tauc gap or under 0.25 eV in r²SCAN. A nearly gapless cell's index can be a fifth from the others'.", "check_against_measurements": {"summary": "Against measurements on chalcogenide films and glasses, this method's mean error, and its root-mean-square error in a change, were: density 3% low and 4% (32 cases, and 1 with no value); Young's modulus 14% low and 20% (32 cases); index 7% high and 11% (18 cases); dielectric constant κ 4% high and 24% (8 cases, and 2 with no value); Tauc gap 22% low and 29% (27 cases). Over amorphous materials of all sorts, they were 1% high and 2% for 50 bond lengths, and 1% high and 13% for 53 coordination numbers. Between like materials the Tauc gap did no better than predicting no change. There were too few cases to judge dielectric constant κ. No formation energy or thermal conductivity was compared.", "properties": {"density": {"bar": "met", "least_change_taken_as_resolved": "10%"}, "Young's modulus": {"bar": "missed, with an error in a change of 20%, against a bar of 13% and 44% for predicting no change", "least_change_taken_as_resolved": "22%"}, "refractive index": {"bar": "missed, with an error in a change of 11%, against a bar of 3.5% and 22% for predicting no change", "least_change_taken_as_resolved": "13%"}, "mean bond length": {"bar": "missed, with an error in a change of 2.7% among films, against a bar of 2% and 22% for predicting no change", "least_change_taken_as_resolved": "4%"}, "mean coordination number": {"bar": "missed, with an error in a change of 13% (15% among films), against a bar of 10% and 69% for predicting no change", "least_change_taken_as_resolved": "17%"}}, "failed": {"Tauc gap, between like materials": "an error in a change of 29%, against a bar of 9% and 24% for predicting no change"}}, "atoms_in_the_cell": {"As": 46, "S": 56}, "density_g_per_cm3": 3.192, "mean_coordination": 2.451, "mean_bond_length_angstrom": 2.303, "formation_energy_ev_per_atom": -0.062, "failures": ["It gave no elastic constants. They came out unstable, which this method's noise can cause."], "structure_from_the_learned_potential": {"cubic_cell_side_angstrom": 13.927, "positions_angstrom": {"As": [[0.498, 0.324, 13.486], [11.327, 5.895, 4.189], [0.271, 2.108, 10.402], [7.114, 6.682, 2.825], [4.902, 9.581, 12.61], [6.427, 6.202, 6.425], [10.276, 9.774, 1.91], [0.317, 7.619, 0.007], [3.63, 1.962, 11.395], [13.631, 12.923, 1.54], [13.069, 10.259, 4.079], [6.422, 11.644, 12.605], [6.813, 4.644, 8.337], [12.612, 3.014, 4.519], [5.572, 3.525, 10.929], [1.526, 12.382, 4.51], [4.392, 2.1, 7.881], [10.447, 3.715, 13.24], [0.515, 7.292, 2.527], [1.087, 9.779, 6.801], [0.0, 12.489, 10.491], [1.544, 8.877, 10.368], [10.831, 2.462, 6.189], [7.805, 5.102, 4.667], [5.439, 9.054, 4.785], [2.561, 1.734, 5.307], [7.161, 11.151, 9.544], [8.522, 7.42, 7.176], [4.507, 4.21, 3.745], [5.585, 3.502, 0.27], [9.021, 1.942, 0.393], [5.101, 11.358, 7.178], [13.789, 3.237, 8.199], [8.789, 2.205, 10.625], [1.615, 4.819, 0.263], [8.465, 6.819, 13.533], [8.156, 0.318, 5.395], [10.229, 12.715, 10.412], [3.818, 9.166, 1.972], [10.053, 6.123, 9.638], [3.52, 8.664, 8.882], [3.766, 12.867, 13.523], [10.371, 9.701, 12.691], [13.328, 6.723, 8.639], [7.971, 11.889, 3.223], [12.078, 0.987, 1.838]], "S": [[12.09, 12.437, 9.137], [13.274, 12.286, 5.129], [3.467, 10.928, 8.725], [4.869, 12.922, 11.539], [3.459, 2.273, 3.297], [13.218, 8.806, 5.806], [4.229, 0.477, 6.261], [13.115, 5.088, 5.347], [7.991, 11.973, 5.502], [12.183, 7.251, 2.596], [7.574, 8.625, 3.951], [12.773, 13.456, 12.168], [1.349, 10.354, 3.503], [9.176, 0.46, 9.266], [3.168, 3.524, 6.594], [10.249, 11.755, 2.975], [5.17, 5.003, 12.552], [13.404, 2.17, 0.381], [4.734, 10.739, 3.436], [8.685, 10.065, 0.236], [6.564, 2.581, 7.433], [3.053, 10.688, 13.261], [1.395, 13.783, 2.727], [6.612, 3.367, 3.876], [13.491, 5.555, 13.505], [0.901, 6.74, 10.341], [10.878, 2.564, 11.37], [11.879, 10.272, 0.353], [12.567, 4.716, 9.426], [9.863, 5.597, 7.414], [4.168, 7.592, 3.638], [5.719, 12.477, 0.665], [9.348, 11.092, 9.057], [2.46, 7.99, 7.003], [2.454, 6.902, 13.682], [7.688, 0.21, 3.171], [4.474, 4.94, 1.588], [0.108, 9.723, 8.852], [6.291, 12.906, 8.354], [1.179, 5.164, 2.487], [11.197, 3.927, 3.01], [10.452, 0.408, 5.321], [10.492, 0.219, 0.443], [3.895, 2.024, 13.642], [8.505, 4.749, 12.626], [9.092, 6.374, 1.77], [12.294, 1.624, 7.72], [11.518, 7.846, 9.455], [8.153, 7.453, 9.423], [1.26, 0.26, 9.568], [5.605, 8.696, 0.665], [6.559, 9.739, 7.875], [4.731, 4.824, 9.28], [2.035, 3.471, 10.911], [7.895, 1.2, 12.524], [10.496, 7.406, 12.745]]}}, "structure_relaxed_by_dft": {"cubic_cell_side_angstrom": 13.971, "positions_angstrom": {"As": [[0.562, 0.265, 13.51], [11.263, 5.904, 4.162], [0.278, 2.163, 10.329], [7.065, 6.733, 2.893], [4.845, 9.576, 12.709], [6.413, 6.293, 6.527], [10.168, 9.731, 1.896], [0.222, 7.6, 13.9], [3.622, 2.024, 11.496], [13.662, 12.995, 1.534], [13.094, 10.312, 4.08], [6.534, 11.569, 12.577], [6.884, 4.715, 8.421], [12.716, 3.072, 4.484], [5.567, 3.591, 11.062], [1.626, 12.354, 4.441], [4.634, 2.047, 7.901], [10.431, 3.739, 13.292], [0.415, 7.328, 2.479], [1.062, 9.788, 6.797], [0.091, 12.607, 10.457], [1.624, 8.993, 10.365], [10.915, 2.453, 6.112], [7.745, 5.142, 4.74], [5.392, 9.203, 4.747], [2.659, 1.624, 5.413], [7.281, 11.213, 9.507], [8.563, 7.451, 7.254], [4.391, 4.251, 3.844], [5.503, 3.634, 0.363], [9.064, 1.924, 0.427], [5.218, 11.437, 7.134], [13.804, 3.377, 8.17], [8.832, 2.146, 10.714], [1.521, 4.808, 0.288], [8.387, 6.786, 13.589], [8.26, 0.273, 5.433], [10.347, 12.732, 10.345], [3.77, 9.048, 1.951], [10.089, 6.184, 9.727], [3.562, 8.716, 8.77], [4.016, 12.937, 13.715], [10.365, 9.668, 12.711], [13.377, 6.817, 8.724], [7.962, 11.908, 3.268], [12.226, 1.091, 1.825]], "S": [[12.22, 12.521, 9.091], [13.406, 12.355, 5.069], [3.472, 10.972, 8.589], [4.898, 12.871, 11.631], [3.349, 2.315, 3.357], [13.211, 8.853, 5.815], [4.447, 0.458, 6.247], [13.021, 5.171, 5.386], [8.112, 11.972, 5.541], [12.119, 7.298, 2.601], [7.564, 8.661, 4.049], [12.873, 13.544, 12.126], [1.339, 10.308, 3.508], [9.23, 0.463, 9.288], [3.218, 3.406, 6.715], [10.206, 11.769, 2.839], [5.102, 5.096, 12.667], [13.589, 2.179, 0.299], [4.638, 10.761, 3.264], [8.618, 10.0, 0.147], [6.755, 2.688, 7.407], [3.156, 10.751, 13.603], [1.523, 13.723, 2.621], [6.496, 3.429, 3.963], [13.447, 5.523, 13.548], [0.891, 6.871, 10.451], [10.898, 2.607, 11.429], [11.851, 10.145, 0.393], [12.641, 4.797, 9.53], [9.832, 5.558, 7.516], [4.211, 7.598, 3.741], [6.027, 12.444, 0.625], [9.454, 11.184, 8.925], [2.405, 7.986, 6.978], [2.36, 6.876, 13.703], [7.71, 0.183, 3.217], [4.325, 5.021, 1.688], [0.107, 9.741, 8.888], [6.358, 12.976, 8.362], [1.069, 5.213, 2.536], [11.2, 3.892, 3.012], [10.552, 0.372, 5.295], [10.65, 0.275, 0.451], [3.863, 2.09, 13.728], [8.457, 4.705, 12.682], [9.007, 6.312, 1.78], [12.319, 1.731, 7.769], [11.535, 7.933, 9.477], [8.192, 7.525, 9.518], [1.344, 0.345, 9.543], [5.569, 8.567, 0.652], [6.611, 9.78, 7.892], [4.745, 4.768, 9.33], [2.002, 3.521, 11.021], [7.966, 1.112, 12.637], [10.382, 7.348, 12.705]]}}, "run_times": ["melt and quench on a learned NEP in LAMMPS, and an anneal on PET-MAD-S 1.6, 6 runs (98 to 102 atoms): 1,217 to 1,537 s each on 4 vCPUs (AMD EPYC).", "r²SCAN+rVV10 relaxation in VASP, 6 runs (98 to 102 atoms): 311 to 1,939 s each on 16 vCPUs (AMD EPYC, Intel Xeon).", "r²SCAN response to a field in VASP, 4 runs (98 to 102 atoms): 1,039 to 4,708 s each on 16 vCPUs (AMD EPYC, Intel Xeon).", "r²SCAN+rVV10 force constants in VASP, 4 runs (98 to 102 atoms): 478 to 748 s each on 16 vCPUs (AMD EPYC, Intel Xeon).", "r²SCAN+rVV10 elastic constants in VASP, 5 runs (98 to 102 atoms): 613 to 1,278 s each on 16 vCPUs (Intel Xeon).", "HSE06 levels in VASP, 4 runs (98 to 102 atoms): 133 to 203 s each on 16 vCPUs (AMD EPYC, Intel Xeon).", "r²SCAN optical spectrum in VASP, 4 runs (98 to 102 atoms): 396 to 467 s each on 16 vCPUs (Intel Xeon).", "r²SCAN+rVV10 elastic constants in VASP, with no result: 1,058 s on 16 vCPUs (AMD EPYC)."]}